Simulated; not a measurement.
{"formula": "Cd0.25Zn0.75S", "space_group": "P6_3mc", "property": "random alloy", "of": {"alloy": "Cd1-xZnxS", "x": 0.75}, "method": {"name": "r²SCAN+rVV10 on a special quasirandom cell of 96 atoms, at 0 K and without the entropy of mixing; the gap is HSE06's without spin–orbit coupling, self-consistent on one k-point, plus what a dense mesh adds in the end members, and with degenerate band edges averaged", "program": "The DFT code, and icet 4.0 for the arrangement", "known_error": "In our tests on 14 alloys of tetrahedral semiconductors, the gap (with spin–orbit coupling, where that was calculated) was on average 0.2 eV narrower than the measured one (mostly at low temperature); outside the nitrides the bowing was on average 0.1 eV off, and usually too small; and six alloys' interaction parameters lay on average 0.03 eV from those fitted to phase diagrams, usually above."}, "notes": ["The distances are means over each shared site's 4 nearest atoms.", "The formation energy is relative to hcp Zn, hcp Cd and orthorhombic S₈."], "structure": {"cell": {"a": 3.877, "c": 6.349}, "sites": [[{"Cd": 0.25, "Zn": 0.75}, "2b", "1/3", "2/3", 0], ["S", "2b", "1/3", "2/3", 0.3748]], "relaxed_in": "r²SCAN+rVV10", "starting_structure": "one between the relaxed CdS and ZnS, both begun in the structure of CdS, which is a measured one from the Crystallography Open Database"}, "values": {"band_gap_eV": 3.04, "band_gap_with_spin_orbit_eV": 3.03, "gap_type": "direct", "valence_top_at": "Γ", "conduction_bottom_at": "Γ", "bowing_at_this_x_eV": 0.74, "end_members_gaps_in_this_structure_eV": {"CdS": 2.23, "ZnS": 3.5}, "mixing_energy_meV_per_atom": 12.9, "interaction_parameter_eV_per_shared_site": 0.138, "formation_energy_eV_per_atom": -0.911, "density_g_per_cm3": 4.39, "volume_Å3_per_atom": 20.66, "volume_above_vegards_law_percent": -0.2, "mean_nearest_neighbour_distances_Å": {"Cd–S": 2.51, "Zn–S": 2.34}}, "measured": ["Measured on Cd0.25Zn0.75S (alloy, P63mc): band gap 3.2 eV (film, optical absorption)."], "ground_state": {"method": "r²SCAN+rVV10", "program": "dft", "energy_above_hull_meV_per_atom": 15}, "notes_on_the_results": {"notes": ["The structure is the supercell's average, in CdS's symmetry, and the atoms lie up to 0.23 Å from its sites. A learned potential took the relaxation's first steps, and DFT finished it.", "Another structure of this formula, one from the Materials Project in space group P-43m, lies 2 meV per atom above the crystal, which counts as a tie, and has nearly the same volume."]}, "run_times": {"this_property": ["r²SCAN+rVV10 single point, 6 runs (4 atoms): from 3 s (600 k-points) to 17 s (144 k-points, spin-polarised) on 4 vCPUs, summing to 53 s.", "r²SCAN+rVV10 relaxation, 2 runs (4 atoms, 144 k-points, 4 steps): 8 to 16 s each on 4 vCPUs.", "r²SCAN+rVV10 relaxation (96 atoms, 2×2×2 k-mesh, 4 steps): 15 min on 16 vCPUs (AMD EPYC).", "r²SCAN+rVV10 single point with band energies, 6 runs (4 atoms): from 3 s (144 k-points, bands at 3 k-points) to 14 s (24 k-points, bands at 1 k-point) on 4 vCPUs, summing to 49 s.", "r²SCAN+rVV10 single point with band energies (96 atoms, 1 k-point, bands at 1 k-point): 69 s on 16 vCPUs (AMD EPYC).", "The learned potential PET-MAD, first guess at the structure, which DFT may not use (4 atoms): 13 s on 4 vCPUs (AMD EPYC).", "The learned potential PET-MAD, relaxations of the shaken end members, with the choice of their supercell (96 atoms): 50 s on 4 vCPUs (AMD EPYC).", "HSE06 single point with band energies, 4 runs (4 atoms, bands at 1 k-point): from 7 s (144 k-points) to 45 s (24 k-points) on 16 vCPUs (AMD EPYC), summing to 92 s.", "icet and the learned potential PET-MAD, search for a special quasirandom structure, and its relaxation to start DFT from (96 atoms): 54 s on 4 vCPUs (AMD EPYC).", "r²SCAN+rVV10+SOC single point with band energies, 2 runs (4 atoms, 24 k-points, bands at 1 k-point): 23 to 29 s each on 4 vCPUs (Intel Xeon).", "HSE06 single point with unfolded bands (96 atoms, 1 k-point, bands at 1 k-point): 11 min on 16 vCPUs (AMD EPYC).", "Together these used 8.0 vCPU-hours.", "Its runs, timed or not, include those on its pure end members."]}}